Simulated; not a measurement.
{"formula": "Ba2Ge2Te5", "space_group": "Pna2_1", "property": "refractive index and optical absorption", "method": {"name": "r²SCAN+rVV10 by independent particles, moved to HSE06's gap, without excitons, local fields, phonons or spin–orbit coupling", "program": "dft", "known_error": "In our tests on 54 crystals with direct gaps over 1.2 eV, it missed the refractive index measured below the gap by 3% on average, while Abbe numbers were about a quarter too high, and absorption near the edge was often only half the measured."}, "notes": ["If p, d or f levels of Te form a band edge, spin–orbit coupling mixes them, which can brighten a weak or forbidden transition, though not one that parity forbids.", "The onsets share the error of HSE06's gap. In our tests on 150 semiconductors to which it gave 1 to 4 eV, HSE06 missed the measured gap by 0.3 eV on average, and was up to about 1 eV too narrow in ionic ones.", "Coordinates of k are in the reciprocal axes of the conventional cell.", "The remaining notes are on the crystal's structure and ground state.", "Without spin–orbit coupling, a narrow gap in r²SCAN+rVV10 of a compound of Sb, Te, Hg or Tl can be too wide as well as too narrow."], "caution": "Some of these results are doubtful; see the notes after them.", "values": {"refractive_index_at_long_wavelengths": 3.04, "electronic_permittivity": 9.25, "refractive_index_at_589_nm": 3.67, "refractive_index_at_589_nm_by_polarisation": {"along a": 3.9, "along b": 3.66, "along c": 3.48}, "birefringence_at_long_wavelengths": 0.059, "birefringence_at_589_nm": 0.423, "abbe_number": null, "onset_of_direct_absorption_at_1_per_μm_eV": 1.58, "onset_above_band_gap_eV": 0.24, "onset_of_direct_absorption_at_10_per_μm_eV": 1.89, "direct_absorption_at_589_nm_per_μm": 16, "efficiency_of_an_ideal_solar_cell_0.5_μm_thick_by_direct_absorption_percent": 26.6}, "structure": {"cell": {"a": 13.426, "b": 9.211, "c": 9.993}, "sites": [["Ba", "4a", 0.1658, 0.1044, 0], ["Ba", "4a", 0.181, 0.0613, 0.4829], ["Ge", "4a", 0.0223, 0.3213, 0.6901], ["Ge", "4a", 0.0634, 0.5246, 0.3563], ["Te", "4a", 0.0044, 0.9545, 0.2382], ["Te", "4a", 0.0551, 0.6774, 0.9483], ["Te", "4a", 0.0811, 0.7013, 0.5549], ["Te", "4a", 0.2116, 0.3766, 0.2624], ["Te", "4a", 0.2151, 0.3441, 0.7178]], "relaxed_in": "r²SCAN+rVV10", "starting_structure": "a calculated one from the Materials Project"}, "ground_state": {"method": "r²SCAN+rVV10", "program": "dft", "energy_above_hull_meV_per_atom": 0, "magnetic_order": "none"}, "notes_on_the_results": {"notes": ["Every transition is moved up by 0.39 eV, which makes the least direct gap 1.43 eV, as in HSE06. The band gap in HSE06 is 1.35 eV, and without phonons nothing is absorbed between the two.", "The transition across r²SCAN+rVV10's least direct gap, at the zone-boundary point k = (0, 0.5, 0.5), is weak: its Kane energy 2|p|²/m is 0.09 eV, as a mean over polarisations (0.05 along a, 0.22 along b and 0.01 along c). Several states lie at each end, and the Kane energy is summed over those at one end. The first transition at that point whose mean Kane energy is 1 eV or more lies 0.17 eV higher.", "The polarisations' onsets lie close together: their spread, from where one reaches 1 per μm to where all do, is 0.07 eV.", "Up to 8 eV, the mean ε₂, smoothed, has a peak of 11 at 5.2 eV.", "Light of 589 nm lies above the direct gap, so the index there is the real part of a complex one, which we haven't tested and which can change fast with the wavelength. The mean index doesn't rise from 656 nm to 486, where it is 3.89 and 3.39, so it has no Abbe number.", "Sunlight (AM1.5G) offers 34.8 mA/cm² above the band gap of 1.35 eV, of which a film 500 nm thick on a mirror, with no reflection at its front, absorbs 27.7 by direct transitions. With only the radiative loss of a perfect absorber with that gap, a film's efficiency would be 26.6%.", "Spin–orbit coupling, which is left out, narrows the least direct gap by 0.06 eV, and may move the onsets by as much."]}, "run_times": {"this_property": ["HSE06 single point with band energies (36 atoms, 4 k-points, bands at 7 k-points): 2.6 min on 32 vCPUs (AMD EPYC).", "r²SCAN+rVV10 single point with independent-particle optics, 2 runs (36 atoms, 3×3×3 k-mesh): 1.9 min (1 k-point for the optics, 99 empty bands) and 33 min (250 empty bands) on 16 vCPUs (AMD EPYC).", "Together these used 11 vCPU-hours."]}}